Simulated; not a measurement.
{"formula": "Gd3Y13O24", "space_group": "C2", "property": "magnetic ground state among collinear orders", "method": {"name": "r²SCAN", "program": "dft", "known_error": "On compounds whose moments are Gd's in our tests, it told rightly whether a magnet has a net moment or is an antiferromagnet in 74 of 88, and gave a net moment to 14 of the 68 antiferromagnets. Its competing phases and elements may have used one too. Put on one zero, their energies agreed within 0.13 meV per atom in nine of ten, but about one magnetic run in fifty ended in another state."}, "notes": ["The moments are spins alone, and a site's is that within a sphere whose radius is about 0.4 of its atom's shortest bond.", "A label such as Gd1 counts that element's sites, in the structure's order.", "The gap in r²SCAN is typically 20 to 30% too narrow, by our tests."], "caution": "Some of these results are doubtful; see the notes after them.", "values": {"magnetic_order": "ferrimagnetic", "kind_of_order_is_decided_in_this_method": false, "net_moment_μB_per_formula_unit": 7.0, "magnetisation_T": 0.14, "site_moments_μB": {"Gd1": -6.85, "Gd2": 6.85}, "list_of_orders": [{"order": "spins opposed in all of the Gd1–Gd2 pairs at 4.03 Å, all of the Gd2–Gd2 pairs at 5.37 Å and none at 7.07 Å", "energy_meV_per_magnetic_atom": -0.4}, {"order": "spins opposed in all of the Gd1–Gd2 pairs at 4.03 Å, all of the Gd2–Gd2 pairs at 5.37 Å and all at 7.07 Å", "energy_meV_per_magnetic_atom": -0.4}, {"order": "the ground state's order (spins opposed in all of the Gd1–Gd2 pairs at 4.03 Å, none of the Gd2–Gd2 pairs at 5.37 Å and none at 7.07 Å)", "energy_meV_per_magnetic_atom": -0.4}, {"order": "parallel spins", "energy_meV_per_magnetic_atom": 0}]}, "structure": {"cell": {"a": 15.044, "b": 10.648, "c": 10.641, "beta": 134.94}, "sites": [["Gd", "2a", 0, 0, 0], ["Gd", "4c", 0.2178, 0.5314, 0.968], ["Y", "2a", 0, 0.4981, 0], ["Y", "2b", 0, 0.064, 0.5], ["Y", "2b", 0, 0.5648, 0.5], ["Y", "4c", 0.0017, 0.2825, 0.253], ["Y", "4c", 0.0014, 0.7808, 0.251], ["Y", "4c", 0.2179, 0.0319, 0.4684], ["Y", "4c", 0.2495, 0.7822, 0.7164], ["Y", "4c", 0.2497, 0.281, 0.7818], ["O", "4c", 0.0979, 0.411, 0.7054], ["O", "4c", 0.0978, 0.6519, 0.99], ["O", "4c", 0.0983, 0.9116, 0.4887], ["O", "4c", 0.1, 0.1533, 0.2111], ["O", "4c", 0.1281, 0.1422, 0.7789], ["O", "4c", 0.1291, 0.9189, 0.9773], ["O", "4c", 0.1302, 0.423, 0.2818], ["O", "4c", 0.13, 0.6408, 0.4784], ["O", "4c", 0.1387, 0.3776, 0.0193], ["O", "4c", 0.1389, 0.6848, 0.7581], ["O", "4c", 0.1411, 0.1825, 0.5215], ["O", "4c", 0.1432, 0.8797, 0.2647]], "relaxed_in": "r²SCAN", "starting_structure": "a calculated one from the Materials Project"}, "ground_state": {"method": "r²SCAN", "program": "dft", "energy_above_hull_meV_per_atom": 1}, "notes_on_the_results": {"notes": ["By their coarse meshes of k-points, the list's energies can be several meV off.", "The lowest orders that were compared lie within 1 meV per magnetic atom of each other, so in this method the crystal would order only below about 10 K, if at all, unless other pairs of spins couple more strongly.", "The magnetic order is undecided, since the lowest states are too close to rank with confidence. One of them has opposed spins and no net moment, and the values are for another. Spins are opposed in all of the Gd1–Gd2 pairs at 4.03 Å and in none of the Gd2–Gd2 pairs at 5.37 Å.", "This is the lowest state found from nine collinear starts. The list's distances and energies, per Gd, are from rougher runs with fewer k-points, on the structure relaxed from parallel spins. With the full k-points, and relaxed only where that promised a gain, this state lies 0.4 meV per Gd below parallel spins. Relaxing this order promised next to no gain, so its structure is the one to which the parallel start relaxed. In the rougher runs, an opposed order at −0.4 meV per Gd has a gap in r²SCAN that is 0.09 eV wider than parallel spins'. The list leaves out further states, from −0.4 up."]}}